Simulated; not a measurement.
{"material": "amorphous Sb₁₂Ge₁₁Se₇₇", "family": "infrared chalcogenide glasses", "design": {"base": "Se", "second": "Ge", "second_percent": 11, "third": "Sb", "third_percent": 12, "fourth": null, "fourth_percent": 0}, "nominal_atomic_percent": {"Ge": 11.0, "Sb": 12.0, "Se": 77.0}, "method": "A learned potential (a NEP) cooled 6 melts of about 100 atoms (starting temperature 1200 K) at 0.7 K/ps, under 0.3 GPa, and another, PET-MAD, annealed them. r²SCAN+rVV10 then relaxed each glass's atoms and volume at 0 K. The melts were cooled under a load, which was chosen to bring six trial glasses near their measured densities. So fast a quench leaves more disorder than a real glass has, and the composition may really crystallise or unmix. The cells were relaxed in r²SCAN+rVV10 at one k-point, without spin, first by VASP and then more tightly by our DFT code, which moved a cell's atoms by up to 0.33 Å. The density, the neighbours, the spectrum and HSE06's levels are our DFT code's, of the cells as it left them. The moduli, the formation energy and any dielectric constant are VASP's, of the cells as VASP had left them. A cell counts as relaxed if no force is over 0.15 eV/Å. A learned potential proposes how the ions follow a strain or a field, and directions in which it slides are pinned. That can leave one cell's modulus a fifth too high. The moduli are Voigt's averages, an upper bound. Neighbours are counted within 0.4 Å of the sum of their covalent radii but not across four-membered rings, and their means are over the atoms. The mean bond length averages each kind of bond's median. The formation energy is from the elements' crystals and molecules, whose runs had their own cutoff and k-meshes, with no correction. The electrons' responses are plain r²SCAN's. The spectrum is our DFT code's, of independent electrons on a 2×2×2 mesh, with the empty bands raised by HSE06's shift. Tauc's line is fitted where α is 100,000 to 400,000 per cm. The index is at 1550 nm, from that spectrum alone. The index leaves out the defects' absorption, below the Tauc gap or under 0.25 eV in r²SCAN. From that cut up to the foot of the range of Tauc's fit, or to 0.2 eV above the cut if that is higher, ε₂ is capped by a curve of Tauc's form, (1 − cut/E)², which is scaled to meet the spectrum there, so that ε₂ falls to zero with no step. That shape is a choice. The index's standard error holds the cut and the cap still. A nearly gapless cell's index can be a fifth from the others'. In plain r²SCAN the mean gap of the cells is 0.86 eV at Γ, but 0.75 eV on the spectrum's mesh, so a gap at Γ can overstate a cell's band gap.", "check_against_measurements": {"summary": "Against measurements on chalcogenide films and glasses, this method's mean error, and its root-mean-square error in a change, were: density 3% low and 4% (32 cases, and 1 with no value); Young's modulus 14% low and 20% (32 cases); index 7% high and 11% (18 cases); dielectric constant κ 4% high and 24% (8 cases, and 2 with no value); Tauc gap 22% low and 29% (27 cases). Over amorphous materials of all sorts, they were 1% high and 2% for 50 bond lengths, and 1% high and 13% for 53 coordination numbers. Between like materials the Tauc gap did no better than predicting no change. There were too few cases to judge dielectric constant κ. No formation energy or thermal conductivity was compared. The check didn't have the cap on the spectrum, or our DFT code's relaxation, spectra and levels, so the errors with those are untested.", "properties": {"density": {"bar": "met", "least_change_taken_as_resolved": "10%"}, "Young's modulus": {"bar": "missed, with an error in a change of 20%, against a bar of 13% and 44% for predicting no change", "least_change_taken_as_resolved": "22%"}, "refractive index": {"bar": "missed, with an error in a change of 11%, against a bar of 3.5% and 22% for predicting no change", "least_change_taken_as_resolved": "13%"}, "mean bond length": {"bar": "missed, with an error in a change of 2.7% among films, against a bar of 2% and 22% for predicting no change", "least_change_taken_as_resolved": "4%"}, "mean coordination number": {"bar": "missed, with an error in a change of 13% (15% among films), against a bar of 10% and 69% for predicting no change", "least_change_taken_as_resolved": "17%"}}, "failed": {"Tauc gap, between like materials": "an error in a change of 29%, against a bar of 9% and 24% for predicting no change"}}, "density_g_per_cm3": {"mean": 4.521, "standard_error": 0.029, "cells": 6}, "youngs_modulus_gpa": null, "refractive_index": {"mean": 2.732, "standard_error": 0.021, "cells": 6}, "static_dielectric_constant": {"mean": 10.967, "standard_error": 0.223, "cells": 3}, "tauc_gap_ev": {"mean": 1.516, "standard_error": 0.052, "cells": 6}, "mean_coordination": {"mean": 2.37, "standard_error": 0.011, "cells": 6}, "mean_bond_length_angstrom": {"mean": 2.452, "standard_error": 0.001, "cells": 6}, "formation_energy_ev_per_atom": {"mean": -0.084, "standard_error": 0.003, "cells": 6}, "reuss_lower_bound_on_youngs_modulus_gpa": null, "neighbours": {"Ge": {"Se": {"number": 4.0, "median_distance_angstrom": 2.381}}, "Sb": {"Se": {"number": 3.167, "median_distance_angstrom": 2.623}}, "Se": {"Ge": {"number": 0.571, "median_distance_angstrom": 2.381}, "Sb": {"number": 0.494, "median_distance_angstrom": 2.623}, "Se": {"number": 0.948, "median_distance_angstrom": 2.36}}}, "spectrum": {"note": "Near and below the gap it includes the defect states that so fast a quench leaves. There one cell's transition can dominate, and so coarse a mesh can exaggerate it.", "photon_energy_ev": [0.5, 1.0, 1.5, 2.0, 2.5, 3.0, 3.5, 4.0, 4.5], "epsilon_2": [0.0, 0.549, 0.663, 1.547, 4.396, 6.84, 8.272, 8.623, 8.328]}, "each_cells_hse06_gap_between_levels_at_gamma_ev": [1.755, 0.488, 0.965, 1.311, 1.722, 1.352], "hse06_shift_of_the_spectrum_ev": 0.52, "each_cells_refractive_index": [2.707, 2.721, 2.736, 2.786, 2.65, 2.788], "notes_on_the_results": {"why_null": "Values of youngs_modulus_gpa and reuss_lower_bound_on_youngs_modulus_gpa that aren't known to be sound are left out.", "remarks": ["Cell 2 gave no response to a field. As VASP had left it, its gap in r²SCAN is under 0.25 eV, which is too narrow for a finite field.", "HSE06's highest filled and lowest empty levels at Γ may be a defect's.", "HSE06's shift is how much further apart it puts the six levels on each side of the gap, on average, than r²SCAN does.", "Tauc's line is fitted to the cells' mean r²SCAN spectrum of independent electrons, raised by HSE06's shift, where α is 100,000 to 400,000 cm⁻¹.", "The cells that have a spectrum have a mean density of 4.521 g/cm³.", "The index depends on the place and the shape of its cut. With a linear ramp from 0.2 eV below the cut to 0.2 eV above it, in place of the cap, it would be 2.745."]}, "run_times": ["melt and quench on a learned NEP in LAMMPS, and an anneal on PET-MAD-S 1.6, 6 runs (100 atoms): 928 to 1,074 s each on 4 vCPUs (AMD EPYC).", "r²SCAN+rVV10 relaxation in our DFT code, 6 runs (100 atoms): 106 to 192 s each on 8 vCPUs (AMD EPYC).", "r²SCAN optical spectrum and HSE06 levels in our DFT code, 6 runs (100 atoms): 125 to 484 s each on 16 vCPUs (AMD EPYC, Intel Xeon)."]}